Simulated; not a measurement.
{"reaction": "SnEt4 → SnHEt3 + C2H4", "what": "β-Hydride elimination from Et in tetraethyltin, in the gas", "ligands": {"Et": "ethyl"}, "about": "Each species is calculated as one uncharged molecule in vacuum, in its lowest form found, whatever its form in a real solid, liquid or vapour. Molecules are chosen to fill series, and some have never been made.", "series": ["β-Hydride elimination from Et in MEt4, in the gas", "β-Hydride elimination from X in SnX4, in the gas", "β-Hydride elimination from Et in SnEtZ3, in the gas"], "method": {"program": "The DFT code, in Gaussian basis sets, with all electrons and scalar relativity (X2C).", "structures": "Shapes, conformers and spins were searched with the learned potential OrbMol-v2. The lowest few of each spin were then relaxed in PBE0-D3(BJ), which also gave the harmonic vibrations. That used x2c-TZVPPall on C and H, and the energies' basis on other atoms.", "energies": "Single points on those structures, each with a search for lower electronic states, in x2c-TZVPPall (quadruple zeta from K on) with added diffuse functions, and with no counterpoise correction. Open shells are unrestricted, and so is a singlet where that lowers it. Each species has the spin that is lowest in ωB97M-V, which is the main method. ωB97M(2) is a double hybrid.", "CCSD(T)": "On restricted Hartree–Fock orbitals, in x2c-TZVPPall, plus MP2's change on going to x2c-QZVPPall with added diffuse functions. Hf to Hg instead have cc-pwCVTZ-PP and cc-pwCVQZ-PP, with core potentials. The valence is correlated, with any shells just under it, and the rest is frozen. It isn't extrapolated to a complete basis.", "thermal_terms": "An ideal gas at 1 bar, of rigid rotors with PBE0-D3(BJ)'s unscaled harmonic vibrations. The entropy of modes under about 100 cm⁻¹ is damped by Grimme's formula. Only one conformer counts, so entropies and free energies of floppy molecules are rough. All the methods share these terms, and the spin–orbit shift.", "charges_and_bond_orders": "Intrinsic charges and spin populations come from the DFT code's own form of intrinsic atomic orbitals, and bond orders are Wiberg–Mayer indices in similar orbitals.", "spin_orbit_coupling": "Its shift is that of self-consistent two-component PBE0, in a triple-zeta basis with spin–orbit core potentials on heavy atoms. A light degenerate radical has its first-order lowering instead, and a free F, Cl or Br atom has its hydride's shift plus that lowering (an atom's from the DFT code's built-in PBE atom)."}, "check_against_measurements": "This kind of step is unchecked, as the check had no such case. On 16 measured enthalpies of reductive elimination (of H2, CH4, SiH4 or a halogen, mostly from groups 13 and 14), ωB97M-V is off by a mean of 11 kJ/mol (3.7%), and passes the marks that were set beforehand.", "check_of_the_search": "Of 139 random reactions that were searched again, with 2.5 times the effort and other random starts, 0 of 263 species and 2 of 32 saddles came out over 4 kJ/mol lower. The largest fall in a barrier was 41 kJ/mol (13%). The reaction enthalpies moved by a mean of 0.1 kJ/mol (0.04%). That leaves out 1 whose repeat hadn't ended.", "products_less_reactants": {"enthalpy_at_298_K_kJ_per_mol": {"ωB97M-V": 107.3, "PBE0-D3(BJ)": 119.8, "r²SCAN-D4": 110.5, "ωB97M(2)": 109.6, "CCSD(T)": 106.7}, "agreement": "The 5 values agree on its sign. They span 13 kJ/mol, or 12% of ωB97M-V's.", "its_parts_kJ_per_mol": {"ωB97M-V electronic energy": 124.1, "spin–orbit shift": 0.0, "PBE0-D3(BJ) zero-point energy": -18.1, "heating to 298 K": 1.3}, "PBE0-D3(BJ)_entropy_at_298_K_J_per_mol_K": 165, "ωB97M-V_Gibbs_energy_at_1_bar_kJ_per_mol": {"298 K": 58, "500 K": 23, "700 K": -12}, "D3(BJ)_dispersion's_part_of_PBE0's_value_kJ_per_mol": 13.5}, "barrier": {"path": "One step, in the reactant's spin, in which a hydrogen moves from the ligand's β carbon to the centre, through a four-membered ring. No other mechanism was searched, and one may be faster.", "search": "It's the lowest found in 40 tries with the learned potential OrbMol-v2, refined in PBE0-D3(BJ). It was followed downhill to both sides in PBE0-D3(BJ) too.", "check_against_measurements": "This reaction counts as unchecked, as the check had too few cases like it. A check on 9 measured activation energies (of β-hydride elimination from alkyls of B, Al and Ga, and of the decay of SiH4, Si2H6 and GeH4) missed its marks, as only 5 gave a saddle in PBE0. With ωB97M-V added for such saddles, 9 of the same cases give one, and ωB97M-V is off by a mean of 10 kJ/mol (6.3%), and most on Si2H6, whose saddle lies under its products. Its changes between like molecules are 83% off, and too few are clear for a verdict.", "from_the_separate_reactants_to_the_saddle_without_tunnelling": {"enthalpy_at_298_K_kJ_per_mol": {"ωB97M-V": 314.1, "PBE0-D3(BJ)": 304.6, "r²SCAN-D4": 291.0, "ωB97M(2)": 319.4, "CCSD(T)": 319.1}, "agreement": "The 5 values agree on its sign. They span 28 kJ/mol, or 9% of ωB97M-V's.", "its_parts_kJ_per_mol": {"ωB97M-V electronic energy": 332.8, "spin–orbit shift": 0.1, "PBE0-D3(BJ) zero-point energy": -17.6, "heating to 298 K": -1.1}, "PBE0-D3(BJ)_entropy_at_298_K_J_per_mol_K": -2, "ωB97M-V_Gibbs_energy_at_1_bar_kJ_per_mol": {"298 K": 315, "500 K": 313, "700 K": 311}, "D3(BJ)_dispersion's_part_of_PBE0's_value_kJ_per_mol": -1.7}, "saddle_in_PBE0-D3(BJ)": {"imaginary_wavenumber_cm⁻¹": 1027, "breaking": [{"bond": "C–H", "length_Å": 1.408, "order": 0.47}, {"bond": "Sn–C", "length_Å": 2.573, "order": 0.27}], "forming": [{"bond": "Sn–H", "length_Å": 1.91, "order": 0.34}], "moving_hydrogen's_intrinsic_charge_e": -0.07, "centre's_intrinsic_charge_e": 1.21, "atoms_Å": "Sn 0.000 0.000 0.000; C -2.030 1.973 1.270; C -1.939 0.937 0.162; H -1.773 1.538 2.237; H -3.040 2.385 1.348; H -1.353 2.813 1.098; H -2.156 1.373 -0.816; H -2.651 0.125 0.323; C -0.578 -0.522 -3.040; C 0.471 0.133 -2.159; H -0.696 -1.582 -2.795; H -1.559 -0.056 -2.917; H -0.327 -0.465 -4.104; H 1.455 -0.317 -2.310; H 0.570 1.200 -2.387; C -0.571 -2.252 1.177; C -0.620 -1.234 2.171; H 0.246 -2.970 1.206; H -0.258 -1.887 -0.146; H -1.503 -2.714 0.857; H 0.195 -1.174 2.879; H -1.591 -0.912 2.523; C 1.784 1.454 2.091; C 1.882 0.437 0.967; H 1.069 1.133 2.850; H 2.750 1.598 2.584; H 1.460 2.432 1.728; H 2.560 0.769 0.177; H 2.253 -0.522 1.334"}}, "rates": {"method": "Transition-state theory for this one path, with no tunnelling or recrossing. It's capped where the step or its reverse would outrun the collisions of hard spheres 5 Å across. It's the forward rate alone, in the high-pressure limit, so a small molecule at a reactor's pressure can be far slower, and a surface far faster. The rates aren't checked against measurements, and an error of 10 kJ/mol changes one 8-fold at 300 °C. The methods share their entropies, whose error can be tenfold too, and isn't in the spread.", "200 °C": {"log10_of_the_rate_per_s": {"ωB97M-V": -21.6, "PBE0-D3(BJ)": -20.6, "r²SCAN-D4": -19.1, "ωB97M(2)": -22.2, "CCSD(T)": -22.2}, "spread_across_methods_in_powers_of_ten": 3.1, "in_ωB97M-V": {"set_by": "the saddle", "ΔH_kJ_per_mol": 315, "log10_of_the_prefactor_of_exp(−ΔH/RT)_per_s": 13.1}}, "300 °C": {"log10_of_the_rate_per_s": {"ωB97M-V": -15.4, "PBE0-D3(BJ)": -14.6, "r²SCAN-D4": -13.3, "ωB97M(2)": -15.9, "CCSD(T)": -15.9}, "spread_across_methods_in_powers_of_ten": 2.6, "in_ωB97M-V": {"set_by": "the saddle", "ΔH_kJ_per_mol": 315, "log10_of_the_prefactor_of_exp(−ΔH/RT)_per_s": 13.3}}, "400 °C": {"log10_of_the_rate_per_s": {"ωB97M-V": -11.0, "PBE0-D3(BJ)": -10.3, "r²SCAN-D4": -9.2, "ωB97M(2)": -11.4, "CCSD(T)": -11.4}, "spread_across_methods_in_powers_of_ten": 2.2, "in_ωB97M-V": {"set_by": "the saddle", "ΔH_kJ_per_mol": 315, "log10_of_the_prefactor_of_exp(−ΔH/RT)_per_s": 13.4}}}, "species": [{"species": "SnEt4", "name": "tetraethyltin", "formula": "C8H20Sn", "spin": "singlet", "starts_relaxed": {"by the learned potential": 40, "by DFT, until clearly higher": 3}, "in_PBE0-D3(BJ)": {"bonds_to_the_centre": [{"ligand": "Et", "count": 4, "distances_Å": {"Sn–C": 2.161}, "bond_order": 0.86, "relaxed_force_constant_N_per_m": 202, "ligand's_intrinsic_charge_e": -0.28}], "angles_degrees": {"C–Sn–C": [108, 109, 110, 112]}, "centre's_charge_e": {"intrinsic": 1.11, "Bader": 1.55}, "dipole_moment_D": 0.03, "highest_filled_level_eV": -7.01, "orbital_gap_eV": 6.74, "zero_point_energy_kJ_per_mol": 681.1, "entropy_at_298_K_J_per_mol_K": 516, "strongest_harmonic_infrared_bands_[cm⁻¹,km/mol]": [[669, 87], [1038, 55], [3029, 195], [3092, 158], [3114, 140]], "atoms_Å": "Sn 0.000 0.000 0.000; C -1.065 2.888 -0.118; C -1.427 1.544 0.500; H -0.091 3.241 0.231; H -1.796 3.664 0.127; H -1.010 2.829 -1.208; H -2.412 1.213 0.160; H -1.484 1.618 1.588; C -1.350 -0.264 -2.760; C 0.045 -0.176 -2.154; H -1.900 -1.130 -2.383; H -1.946 0.620 -2.525; H -1.319 -0.353 -3.850; H 0.637 -1.059 -2.410; H 0.587 0.685 -2.551; C 0.560 -2.944 0.727; C -0.543 -1.904 0.870; H 1.483 -2.620 1.215; H 0.803 -3.134 -0.321; H 0.280 -3.903 1.171; H -0.784 -1.736 1.922; H -1.464 -2.246 0.392; C 1.925 0.664 2.313; C 1.931 0.560 0.794; H 1.644 -0.283 2.781; H 2.906 0.941 2.710; H 1.213 1.416 2.662; H 2.223 1.509 0.339; H 2.660 -0.182 0.458"}}, {"species": "SnHEt3", "name": "triethylhydridotin", "formula": "C6H16Sn", "spin": "singlet", "starts_relaxed": {"by the learned potential": 32, "by DFT, until clearly higher": 3}, "in_PBE0-D3(BJ)": {"bonds_to_the_centre": [{"ligand": "H", "count": 1, "distances_Å": {"Sn–H": 1.725}, "bond_order": 0.92, "relaxed_force_constant_N_per_m": 204, "ligand's_intrinsic_charge_e": -0.17}, {"ligand": "Et", "count": 3, "distances_Å": {"Sn–C": 2.159}, "bond_order": 0.87, "relaxed_force_constant_N_per_m": 203, "ligand's_intrinsic_charge_e": -0.27}], "angles_degrees": {"C–Sn–C": [108, 110], "C–Sn–H": [109, 110]}, "centre's_charge_e": {"intrinsic": 0.96, "Bader": 1.5}, "dipole_moment_D": 0.68, "highest_filled_level_eV": -7.16, "orbital_gap_eV": 6.95, "zero_point_energy_kJ_per_mol": 528.8, "entropy_at_298_K_J_per_mol_K": 463, "strongest_harmonic_infrared_bands_[cm⁻¹,km/mol]": [[560, 96], [1872, 218], [3032, 137], [3095, 103], [3117, 99]], "atoms_Å": "Sn 0.000 0.000 0.000; H -0.847 0.936 1.175; C -2.431 -1.534 -1.134; C -1.120 -1.801 -0.408; H -2.268 -1.032 -2.090; H -3.095 -0.896 -0.546; H -2.974 -2.460 -1.345; H -1.296 -2.313 0.541; H -0.474 -2.454 -0.999; C 0.792 0.265 -2.965; C 0.175 1.099 -1.850; H 1.803 -0.063 -2.711; H 0.205 -0.633 -3.169; H 0.860 0.825 -3.902; H 0.769 1.995 -1.657; H -0.824 1.442 -2.127; C 1.907 -1.444 1.965; C 1.954 -0.512 0.762; H 2.910 -1.689 2.327; H 1.362 -0.996 2.800; H 1.411 -2.387 1.726; H 2.513 -0.969 -0.059; H 2.468 0.419 1.009"}}, {"species": "C2H4", "name": "ethylene", "formula": "C2H4", "smiles": "C=C", "spin": "singlet"}], "run_times": ["search over shapes, conformers and spins, with the learned potential OrbMol-v2, 3 runs (6 to 29 atoms): 14 to 296 s each on 4 vCPUs (AMD EPYC).", "PBE0-D3(BJ) relaxations and vibrations, in the DFT code (29 atoms): 379 s on 16 vCPUs (AMD EPYC).", "single points in four functionals, with PBE0's charges and bond orders, in the DFT code, 2 runs (29 atoms): 129 to 142 s each on 16 vCPUs (AMD EPYC).", "PBE0-D3(BJ) relaxations and vibrations, in the DFT code (23 atoms): 268 s on 8 vCPUs (AMD EPYC).", "single points in four functionals, with PBE0's charges and bond orders, in the DFT code (23 atoms): 155 s on 8 vCPUs (AMD EPYC).", "PBE0-D3(BJ) relaxations and vibrations, in the DFT code (6 atoms): 10 s on 4 vCPUs (AMD EPYC).", "single points in four functionals, with PBE0's charges and bond orders, in the DFT code (6 atoms): 17 s on 4 vCPUs (AMD EPYC).", "PBE0 single points without and with spin–orbit coupling, in the DFT code, 3 runs (23 to 29 atoms): 13 to 25 s each on 8 vCPUs (AMD EPYC).", "CCSD(T) in a triple-zeta basis, and MP2 in a quadruple-zeta one, in the DFT code (29 atoms): 36 s on one H100.", "CCSD(T) in a triple-zeta basis, and MP2 in a quadruple-zeta one, in the DFT code (23 atoms): 309 s on 32 vCPUs (AMD EPYC).", "PBE0 single points without and with spin–orbit coupling, in the DFT code (6 atoms): 3 s on 4 vCPUs (AMD EPYC).", "CCSD(T) in a triple-zeta basis, and MP2 in a quadruple-zeta one, in the DFT code (6 atoms): 5 s on 4 vCPUs (AMD EPYC).", "search for the saddle point, with the learned potential OrbMol-v2 (29 atoms): 1,492 s on 4 vCPUs (AMD EPYC).", "PBE0-D3(BJ) saddle search and vibrations, in the DFT code (29 atoms): 565 s on 16 vCPUs (AMD EPYC).", "CCSD(T) in a triple-zeta basis, and MP2 in a quadruple-zeta one, in the DFT code (29 atoms): 36 s on one H200."]}